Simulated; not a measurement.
{"subject": "Diffusion of one Cu adatom at an A step (with a square microfacet), with Si in every second site of its edge, of Cu(111)", "series": ["Cu adatoms at an A step (with a square microfacet) of Cu(111), with a solute in its edge, in which the solute changes"], "substrate": "The cell has Cu₇₈Si₂ and one adatom, in 10.07 × 10.38 Å at 90°, and is 23.7 Å high. It was cut from the fcc crystal (a = 3.561 Å in r²SCAN+rVV10), with close-packed rows along x, and its lowest 40 atoms are held. The slab is the vicinal (3 2 2) face, whose straight steps have no kinks and lie only four or five rows apart. The added element's arrangement is a chosen model, and wasn't compared with others, such as mixed, clustered or misfitted ones. The clean slab was relaxed in each semilocal method, also from one random shake, which found nothing lower by over 0.02 eV. No other reconstruction was tried, whatever the real face does.", "method": {"r²SCAN+rVV10": "Plane-wave PAW in the DFT code, with a cutoff of 450 eV (the middle of a smooth one), 3 × 3 k-points centred on Γ, Gaussian smearing of 0.15 eV extrapolated to zero, and a dipole correction. Sites and saddles were run without spin, unless a test of each found a lower magnetic state. Each site and saddle is converged to 0.03 eV/Å on DFT's own forces, and each saddle's DFT curvature along its path is negative or nearly zero, unless a doubt says otherwise. Forces had an SCF tolerance of 1e-6 eV an atom, which is looser than the default. Each energy had the default, and the program's search for lower electronic states.", "PBEsol": "Converged in the same way at its own lattice constant (+0.1%), with a cutoff of 420 eV. Its points began at r²SCAN+rVV10's, and it had no search of its own for other sites or paths.", "RPBE": "Converged in the same way at its own lattice constant (+3.2%), with a cutoff of 420 eV. Its points began at r²SCAN+rVV10's, and it had no search of its own for other sites or paths.", "search": "The learned potential PET-MAD-S v1.6.0, corrected to this case's 37 r²SCAN+rVV10 points, proposed the structures. From 25 unlike places it found 8 sites and traced 8 paths between sites, and 6 exchanges with one surface atom, of which DFT followed the lowest if it came within about 0.6 eV of the hops. Every energy here is DFT's, but which sites a saddle joins, and the stability of each point in other directions, rest on that corrected potential.", "left_out": "The energies have no zero-point or thermal part, and no spin–orbit coupling. The cell is neutral, and the surface has no defects but those named."}, "known_errors": ["Against 5 measured barriers along steps, r²SCAN+rVV10's median error is 35% (0.27 eV), and against 10 measured Ehrlich–Schwoebel barriers it is 0.15 eV (120% of their mean size), with 0.68 eV the worst. PBEsol's are 39% and 136%, and RPBE's 30% and 98%. Always guessing the median measured value would err by 18% and 0.05 eV (44%), so both miss our marks. It was noticed afterwards that one measured descent probably counts from a trap at the step's brink. Counted so, r²SCAN+rVV10's median error falls to 0.10 eV (85%), which still misses. Real steps have kinks, at which descent can be easier. On flat faces, mostly of metals, r²SCAN+rVV10's barriers have a median error of 26% against 87 measurements, which misses our mark of 20%.", "Against 26 measured adsorption energies of metal atoms, nearly all on metals, r²SCAN+rVV10's median error is 26% (0.53 eV; always guessing the measured median gives 15%), and it binds too strongly in 21. That misses our mark of 10%.", "A harder search from other starts, begun on another potential, was made for 7 random cases of this sort (1 slower one had not ended, and may do worse). It changed none of 27 barriers by over 0.03 eV, and 1 more had a value in only one of the searches. Rearranged structures are only met by chance, and it met one over 0.1 eV below the usual search's lowest in none of those cases.", "In 4 random cases at steps, one more layer with a finer k-mesh and more vacuum changed barriers by a mean of 0.02 eV (4% of their mean size) and at most 0.05 eV, and adsorption energies by a mean of 0.01 eV (1% or less of their mean size) and at most 0.01 eV. It changed one case's Ehrlich–Schwoebel barriers by more, from +0.09 to -0.06 eV by a hop, and from -0.07 to -0.16 by exchange. Wider terraces weren't tried. "], "meanings": "An adsorption energy is from the clean slab and the free atom, and is negative where the atom binds. The terrace's hop runs along the step, between the first and second rows behind the edge's own. A barrier for descending counts from the lowest site at the brink, or from the terrace's if the brink has none. An Ehrlich–Schwoebel barrier is the descent's saddle less that of the terrace's hop. In an exchange the adatom takes the place of an atom of the edge, and pushes it out to the step's foot. Exchange on the terrace and along the foot isn't covered, though on some (100) faces it is the terrace's easier move.", "energies_eV": {"barrier for hopping on the terrace": {"r²SCAN+rVV10": 0.098, "PBEsol": 0.092, "RPBE": 0.083}, "barrier for hopping along the step's foot": {"r²SCAN+rVV10": 0.44, "PBEsol": 0.445, "RPBE": 0.377}, "barrier for descending by a hop": {"r²SCAN+rVV10": 0.312, "PBEsol": 0.292, "RPBE": 0.161}, "Ehrlich–Schwoebel barrier, by a hop": {"r²SCAN+rVV10": 0.302, "PBEsol": 0.247, "RPBE": 0.092}, "barrier for descending by exchange": {"r²SCAN+rVV10": 0.23, "PBEsol": 0.221, "RPBE": 0.173}, "Ehrlich–Schwoebel barrier, by exchange": {"r²SCAN+rVV10": 0.22, "PBEsol": 0.176, "RPBE": 0.104}, "energy at the step's foot, from the terrace": {"r²SCAN+rVV10": -0.755, "PBEsol": -0.765, "RPBE": -0.59}, "adsorption energy at the step's foot": {"r²SCAN+rVV10": -3.888, "PBEsol": -3.834, "RPBE": -2.867}}, "agreement_between_methods": ["The barrier for hopping along the step's foot spans 0.068 eV among these 3 methods, or 16% of their mean size.", "The adsorption energy at the step's foot spans 1.021 eV among these 3 methods, or 29% of their mean size.", "Of descent by a hop and descent by exchange, descent by exchange is lower in r²SCAN+rVV10 and PBEsol, while the two lie within 0.02 eV in RPBE.", "They agree on the sign of each energy that more than one of them gives."], "rates_per_second": {"about": "At 25, 100, 250 and 400 °C, for crossing one copy of that saddle from the site that its barrier counts from, by transition-state theory with no tunnelling or recrossing. Every method takes r²SCAN+rVV10's prefactors, which treat the adatom alone, on a held slab, as a quantum harmonic oscillator. The prefactors haven't been checked against measurements, and an error of 0.1 eV in a barrier changes a rate 49-fold at 25 °C and 5.6-fold at 400 °C.", "hopping on the terrace": {"prefactor": "2.1e12, 2.1e12, 2.1e12, 2.1e12 (from vibrations of 2.5, 3.0 and 5.8 THz at the site, and 3.5 and 5.8 THz across the saddle)", "note": "The barrier is under 3 kT from 100 °C in PBEsol and RPBE, and from 250 °C in r²SCAN+rVV10. The motion is then no longer by separate hops, and the rate is only a scale.", "r²SCAN+rVV10": "4.5e10, 9.8e10, 2.3e11, 3.8e11", "PBEsol": "5.7e10, 1.2e11, 2.7e11, 4.2e11", "RPBE": "8.1e10, 1.6e11, 3.3e11, 4.9e11", "fastest_over_slowest": "1.8, 1.6, 1.4, 1.3"}, "hopping along the step's foot": {"prefactor": "4.2e12, 4.2e12, 4.2e12, 4.2e12 (from vibrations of 3.6, 4.2 and 5.3 THz at the site, and 3.4 and 5.7 THz across the saddle)", "r²SCAN+rVV10": "1.6e5, 4.8e6, 2.4e8, 2.1e9", "PBEsol": "1.3e5, 4.1e6, 2.2e8, 2.0e9", "RPBE": "1.8e6, 3.4e7, 9.8e8, 6.3e9", "fastest_over_slowest": "14, 8.3, 4.5, 3.2"}, "descending by a hop": {"prefactor": "2.1e12, 2.1e12, 2.1e12, 2.1e12 (from vibrations of 2.5, 3.0 and 6.0 THz at the site, and 3.6 and 5.9 THz across the saddle)", "note": "The barrier is under 3 kT from 400 °C in RPBE. The motion is then no longer by separate hops, and the rate is only a scale.", "r²SCAN+rVV10": "1.1e7, 1.3e8, 2.1e9, 9.7e9", "PBEsol": "2.4e7, 2.4e8, 3.2e9, 1.4e10", "RPBE": "4.0e9, 1.4e10, 5.9e10, 1.3e11", "fastest_over_slowest": "3.6e2, 1.1e2, 28, 14"}, "descending by exchange": {"prefactor": "2.1e12, 2.1e12, 2.1e12, 2.1e12 (assumed to be that for hopping on the terrace, so these rates may be tenfold off or more)", "note": "The barrier is under 3 kT from 400 °C in RPBE. The motion is then no longer by separate hops, and the rate is only a scale.", "r²SCAN+rVV10": "2.7e8, 1.6e9, 1.3e10, 3.9e10", "PBEsol": "3.8e8, 2.1e9, 1.5e10, 4.6e10", "RPBE": "2.5e9, 9.5e9, 4.4e10, 1.0e11", "fastest_over_slowest": "9.2, 5.9, 3.5, 2.7"}}, "sites_and_saddles_in_r²SCAN+rVV10": {"terrace site": {"nearest_neighbours_A": "1 Cu at 2.33, 1 Cu at 2.34, 1 Cu at 2.38", "distance_beyond_the_edge's_row_A": -3.72, "height_over_the_edge's_row_A": 1.86, "most_displaced_atom_of_the_slab": "Cu, by 0.05 Å", "adatom's_Bader_charge_e": 0.06, "adatom's_Hirshfeld_moment_muB": 0.0, "change_in_the_work_function_eV": -0.35, "atoms_around_the_adatom_A": "Cu 0.00 0.00 0.00; Cu 1.27 0.22 -1.94; Cu -1.32 0.23 -1.92; Cu -0.04 -1.91 -1.42; Cu -0.03 2.32 -2.26; Cu 2.49 -1.88 -1.42; Cu -2.54 -1.89 -1.43; Cu -0.03 0.51 -4.05; Cu 2.50 2.34 -2.31; Cu 1.23 -1.63 -3.60; Cu -1.29 -1.63 -3.61; Cu -2.55 2.34 -2.31"}, "saddle on the terrace": {"energy_over_the_terrace_site_eV": 0.098, "nearest_neighbours_A": "1 Cu at 2.28, 1 Cu at 2.31, 1 Cu at 2.57", "distance_beyond_the_edge's_row_A": -3.18, "height_over_the_edge's_row_A": 1.86, "most_displaced_atom_of_the_slab": "Cu, by 0.11 Å", "adatom's_Bader_charge_e": 0.06, "adatom's_Hirshfeld_moment_muB": 0.0, "change_in_the_work_function_eV": -0.37, "adatom's_rough_share_of_the_motion_along_the_path": 0.92, "atoms_around_the_adatom_A": "Cu 0.00 0.00 0.00; Cu -0.46 0.79 -2.09; Cu 0.87 -1.44 -1.58; Cu -1.63 -1.33 -1.47; Cu 2.05 0.73 -1.94; Cu -2.95 0.75 -2.00; Si -0.41 -3.43 -1.24; Cu 0.83 2.87 -2.42; Cu -0.42 -1.11 -3.73; Cu 3.38 -1.38 -1.56; Cu -1.70 2.88 -2.43"}, "site at the brink": {"energy_over_the_terrace_site_eV": 0.088, "nearest_neighbours_A": "1 Si at 2.24, 2 Cu at 2.37", "distance_beyond_the_edge's_row_A": -1.23, "height_over_the_edge's_row_A": 1.79, "most_displaced_atom_of_the_slab": "Si, by 0.15 Å", "adatom's_Bader_charge_e": -0.03, "adatom's_Hirshfeld_moment_muB": 0.0, "change_in_the_work_function_eV": -0.45, "atoms_around_the_adatom_A": "Cu 0.00 0.00 0.00; Si -0.01 -1.59 -1.58; Cu 1.28 0.58 -1.91; Cu -1.29 0.57 -1.91; Cu 2.53 -1.55 -1.49; Cu -2.54 -1.55 -1.49; Cu 0.00 2.67 -2.29; Cu 1.26 -1.32 -3.61; Cu -1.27 -1.32 -3.61; Cu 0.00 0.83 -4.04"}, "saddle of the descent by a hop": {"energy_over_the_terrace_site_eV": 0.4, "nearest_neighbours_A": "1 Si at 2.20, 1 Cu at 2.34", "distance_beyond_the_edge's_row_A": 0.8, "height_over_the_edge's_row_A": 1.6, "most_displaced_atom_of_the_slab": "Cu, by 0.13 Å", "adatom's_Bader_charge_e": -0.1, "adatom's_Hirshfeld_moment_muB": 0.0, "change_in_the_work_function_eV": -0.48, "adatom's_rough_share_of_the_motion_along_the_path": 0.96, "atoms_around_the_adatom_A": "Cu 0.00 0.00 0.00; Si 1.19 0.55 -1.77; Cu -1.52 0.45 -1.72; Cu -0.15 2.57 -2.09; Cu 1.13 -1.42 -3.26; Cu -0.14 0.69 -3.81; Cu -1.40 -1.46 -3.35; Cu 3.67 0.47 -1.72; Cu 2.38 2.59 -2.10"}, "saddle of the descent by exchange": {"energy_over_the_terrace_site_eV": 0.318, "nearest_neighbours_A": "1 Cu at 2.30, 1 Si at 2.31, 1 Cu at 2.31, 1 Cu at 2.61", "distance_beyond_the_edge's_row_A": -0.46, "height_over_the_edge's_row_A": 1.23, "most_displaced_atom_of_the_slab": "Cu, by 1.16 Å, with its neighbours 1 Si at 2.23, 1 Cu at 2.30, 1 Cu at 2.32, 1 Cu at 2.50, 1 Cu at 2.56 Å", "adatom's_Bader_charge_e": -0.04, "adatom's_Hirshfeld_moment_muB": 0.0, "change_in_the_work_function_eV": -0.17, "adatom's_rough_share_of_the_motion_along_the_path": 0.34, "atoms_around_the_adatom_A": "Cu 0.00 0.00 0.00; Cu 1.35 -1.56 -1.02; Si -1.95 -0.55 -1.10; Cu -0.73 1.54 -1.56; Cu 1.79 1.28 -1.41; Cu -0.62 -0.47 -3.14; Si 3.35 -0.58 -1.07; Cu 1.87 -0.48 -3.21; Cu -3.20 1.48 -1.49; Cu 0.53 -2.69 -2.87; Cu 0.60 1.68 -3.62; Cu 0.60 3.53 -1.93; Cu -1.94 -2.54 -2.59"}, "site at the step's foot": {"energy_over_the_terrace_site_eV": -0.755, "nearest_neighbours_A": "1 Cu at 2.34, 1 Si at 2.36, 1 Cu at 2.42, 1 Cu at 2.46, 1 Cu at 2.53", "distance_beyond_the_edge's_row_A": 2.02, "height_over_the_edge's_row_A": -0.05, "most_displaced_atom_of_the_slab": "Cu, by 0.17 Å", "adatom's_Bader_charge_e": 0.0, "adatom's_Hirshfeld_moment_muB": 0.0, "change_in_the_work_function_eV": -0.1, "atoms_around_the_adatom_A": "Cu 0.00 0.00 0.00; Cu 1.21 0.09 -2.00; Si 1.13 2.04 -0.33; Cu -1.39 0.06 -1.98; Cu -1.44 1.97 -0.31; Cu -0.11 -2.02 -1.52; Cu -0.12 2.23 -2.45; Cu 2.40 -2.05 -1.56; Cu -2.63 -2.04 -1.55; Cu 2.40 2.22 -2.44; Cu -0.12 4.08 -0.72; Cu -0.11 0.42 -4.16; Cu 3.67 1.98 -0.34; Cu 3.69 0.06 -1.98"}, "saddle along the step's foot": {"energy_over_the_terrace_site_eV": -0.314, "nearest_neighbours_A": "1 Cu at 2.28, 1 Cu at 2.45, 1 Cu at 2.48, 1 Cu at 2.54", "distance_beyond_the_edge's_row_A": 2.65, "height_over_the_edge's_row_A": -0.12, "most_displaced_atom_of_the_slab": "Cu, by 0.14 Å", "adatom's_Bader_charge_e": 0.06, "adatom's_Hirshfeld_moment_muB": 0.0, "change_in_the_work_function_eV": -0.15, "adatom's_rough_share_of_the_motion_along_the_path": 0.88, "atoms_around_the_adatom_A": "Cu 0.00 0.00 0.00; Cu -0.04 0.72 -2.17; Cu 1.22 -1.42 -1.59; Cu -1.28 -1.41 -1.58; Cu -0.04 2.51 -0.39; Cu 2.48 0.74 -1.87; Cu -2.55 0.74 -1.88; Si 2.48 2.72 -0.42; Cu -0.03 -3.54 -1.20; Si -2.55 2.72 -0.42; Cu -0.04 -1.11 -3.80; Cu 1.22 2.86 -2.52; Cu -1.30 2.86 -2.52"}}, "clean_surface": {"work_function_eV": {"r²SCAN+rVV10": 4.88, "PBEsol": 4.86, "RPBE": 4.58}}, "free_atom": {"moment_muB": {"r²SCAN+rVV10": 1.0, "PBEsol": 1.0, "RPBE": 1.0}}, "run_times": ["r²SCAN+rVV10 relaxation of a bulk metal in the DFT code (1 atoms): 8 s on 8 vCPUs (AMD EPYC).", "r²SCAN+rVV10 relaxation of a clean slab (80 atoms): 451 s on 16 vCPUs (AMD EPYC).", "search for sites and paths on the learned potential PET-MAD-S v1.6.0 (81 atoms): 564 s on 8 vCPUs (AMD EPYC).", "r²SCAN+rVV10 single points that steer the search in the DFT code, 5 runs (81 atoms): 161 to 239 s each on 16 vCPUs (AMD EPYC).", "search for sites and paths on the learned potential PET-MAD-S v1.6.0, corrected to the DFT points so far, 4 runs (81 atoms): 486 to 1,140 s each on 8 vCPUs (AMD EPYC).", "r²SCAN+rVV10 points that settle a minimum, and its search for lower states, in the DFT code, 5 runs (81 atoms): 508 to 952 s each on 16 vCPUs (AMD EPYC).", "r²SCAN+rVV10 points that settle a saddle, and its search for lower states, in the DFT code, 6 runs (81 atoms): 689 to 885 s each on 16 vCPUs (AMD EPYC).", "r²SCAN+rVV10 single point of a clean slab, with the search for lower states, in the DFT code (80 atoms): 586 s on 16 vCPUs (AMD EPYC).", "r²SCAN+rVV10 states of a free atom in the DFT code (1 atoms): 31 s on 8 vCPUs (AMD EPYC).", "r²SCAN+rVV10 single points for the adatom's vibrations in the DFT code, 6 runs (81 atoms): 250 to 314 s each on 16 vCPUs (AMD EPYC).", "PBEsol relaxation of a bulk metal in the DFT code (1 atoms): 7 s on 8 vCPUs (AMD EPYC).", "PBEsol relaxation of a clean slab, 2 runs (80 atoms): 60 to 424 s each on 16 vCPUs (AMD EPYC, Intel Xeon).", "PBEsol single point of a clean slab, with the search for lower states, in the DFT code (80 atoms): 279 s on 16 vCPUs (AMD EPYC).", "PBEsol states of a free atom in the DFT code (1 atoms): 11 s on 8 vCPUs (AMD EPYC).", "PBEsol points that settle a minimum, and its search for lower states, in the DFT code, 3 runs (81 atoms): 234 to 394 s each on 16 vCPUs (AMD EPYC).", "PBEsol points that settle a saddle, and its search for lower states, in the DFT code, 6 runs (81 atoms): 297 to 456 s each on 16 vCPUs (AMD EPYC).", "RPBE relaxation of a bulk metal in the DFT code (1 atoms): 6 s on 8 vCPUs (AMD EPYC).", "RPBE relaxation of a clean slab, 2 runs (80 atoms): 50 to 390 s each on 16 vCPUs (AMD EPYC).", "RPBE single point of a clean slab, with the search for lower states, in the DFT code (80 atoms): 470 s on 16 vCPUs (AMD EPYC).", "RPBE states of a free atom in the DFT code (1 atoms): 11 s on 8 vCPUs (AMD EPYC).", "RPBE points that settle a minimum, and its search for lower states, in the DFT code, 3 runs (81 atoms): 279 to 343 s each on 16 vCPUs (AMD EPYC).", "RPBE points that settle a saddle, and its search for lower states, in the DFT code, 6 runs (81 atoms): 310 to 433 s each on 16 vCPUs (AMD EPYC)."]}